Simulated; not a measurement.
{"property": "formation energy and charge levels of a defect in a 2D semiconductor or insulator", "host": "monolayer MoSe₂ (2H)", "formula": "MoSe2", "defect": "the atoms of CH on a site of Se", "symbol": "CH_Se", "series": ["Groups on a site of Se, in monolayer MoSe₂, with what is put in changing", "Monolayers with CH on the site of an anion, with the host changing"], "method": "Plane-wave PAW DFT in our DFT code, on a free-standing monolayer that repeats only in its plane, with no symmetry and no vibrations. r²SCAN+rVV10 made 79 rough relaxations in a cell of 48 sites at one k-point, from different sites, remade bonds, random moves and net spins, and from the lowest neutral shapes among 120 relaxations in the learned potential PET-MAD and in another. r²SCAN+rVV10 relaxed the lowest few at each charge in the main cell of 108 sites at Γ, and HSE06, which has no dispersion here, relaxed the lowest few of those, and each charge's shape at the next. r²SCAN+rVV10 also tried HSE06's lowest. rev-vdW-DF2 relaxed only r²SCAN+rVV10's lowest, or failing that HSE06's. Each of these three functionals has its own lattice, which is held. Forces were brought under 0.025 eV/Å. The charges from −2 to +2 were tried. The screened hybrid is a single point on HSE06's structure. It is r²SCAN with a share of exact exchange that follows the sheet's calculated screening, from 6% at short range to 100% at long range. Spin–orbit coupling is only in the values that name it, which are single points with any moment along the normal. Each listed charge's lowest state in the main cell was tested by our DFT code's search for lower electronic states. A charged cell is corrected to a lone defect by our own form of the dielectric-slab correction (after Komsa and others, Phys. Rev. X 4, 031044), with r²SCAN+rVV10's static polarisabilities and the far atoms' potentials.", "lab_check_and_known_error": "This kind missed its lab check for levels, sites and ionisation energies, and passed it for the type of doping. The levels were measured by tunnelling in Mo and W dichalcogenides on substrates, while these sheets are free, and are themselves uncertain by 0.1 to 0.35 eV. With spin–orbit shifts added, HSE06's one-electron levels missed 21 measured depths by 0.30 eV on average (14% of the gap, against a mark of 10%), mostly by being shallower, and ordered 87% of clearly different pairs rightly. Its charge transition levels missed 12 by 0.29 eV (15%), the screened hybrid's by 0.27 (14%), and both ordered only 55% rightly. HSE06 had the measured type of doping in 24 of 26 cases, and the site, shape or spin in 10 of 14, some of them measured on thicker crystals, and two hosts' ionisation energies missed by 3% on average. Before doubtful measurements were set aside those were 25 of 29, 10 of 15 and, for three hosts, 6%. No formation energy was checked against a measurement. In r²SCAN+rVV10, and mostly in Mo and W dichalcogenides, a cell about twice as large moved formation energies and levels by 0.02 eV on average (under 1% of the mean energy or gap), though a shallow carrier's can move by 0.2. In that functional VASP repeated 49 formation energies to 0.02 eV on average (0.7% of their mean size), and 99 levels to under 0.01 eV (0.3% of the gap). In 59 cases from across this kind, a search with three times the starts found an HSE06 state that was over 0.1 eV lower (4% of a typical gap) at 10 of 195 charges, by up to 0.85 eV, though at none in a Mo or W dichalcogenide.", "definitions": "A defect counts as named while its guests stay near their sites and no other atom leaves its own by most of a bond. Other defects of the same atoms, such as swaps, weren't searched in full. Charge transition levels are thermodynamic, between the lowest shapes and spins found at each charge, and include the weakly screened energy of charging a sheet in vacuum. Of the band gaps, only the screened hybrid's and G₀W₀'s have that energy too, so a level just beyond another method's edge (a negative depth) can be inside a free sheet's gap. The screened hybrid's depths can be a few tenths of an eV too large, as its gap is mostly wider than G₀W₀'s and lacks spin–orbit coupling. A substrate or a dielectric would narrow the gap, and make donors and acceptors shallower. A carrier spreads over the cell if its mean weight on the outer half of the atoms is over 60% of that on all. A charge that is only such a carrier isn't counted, and a method that doesn't hold a charge has no value for its levels. A defect that is positive at mid-gap acts as a donor, and one that is negative as an acceptor, while a neutral one may still be a deep trap. There two charges are given where a level lies within 0.1 eV, and a neutral defect's spread carrier counts as given up. The screening length is 2π times the in-plane polarisability. One-electron levels are Kohn–Sham eigenvalues above that method's valence band, aligned by the far atoms with no charge correction. They're among the ten bands on either side of the last filled one, less those that spread over the cell. Without spin or spin–orbit coupling each holds two electrons. HSE06's solid reservoirs have r²SCAN+rVV10's cells, which are scaled to its own minimum unless they hold layers, chains or molecules. In a limit that is rich in one of the host's elements, the monolayer sets the other's, and no further compound is considered. A method in which the monolayer is unstable against its elements has no such limits. Heights count from the bent sheet, and nearest atoms are in Å from the defect's middle, with z along the normal. Moments are Hirshfeld's. A small v is a vacancy.", "notes": ["At the charge +2, r²SCAN+rVV10 didn't hold a further hole at the defect.", "At the charge +1, HSE06 didn't hold a further hole at the defect.", "At the charge -2, r²SCAN+rVV10 didn't hold a further electron at the defect."], "host_values": {"lattice_constants_Å": {"HSE06": [3.281], "r²SCAN+rVV10": [3.304], "rev-vdW-DF2": [3.304]}, "bonds_in_HSE06_Å": {"Mo–Se": [2.51]}, "band_gap_eV": {"HSE06": 1.98, "screened hybrid": 2.44, "r²SCAN+rVV10": 1.57, "rev-vdW-DF2": 1.49, "r²SCAN+rVV10 with spin–orbit coupling": 1.46, "G₀W₀ from r²SCAN, on HSE06's structure": 2.18}, "valence_band_from_the_vacuum_eV": {"HSE06": -5.72, "screened hybrid": -5.99, "r²SCAN+rVV10": -5.58, "rev-vdW-DF2": -5.53, "r²SCAN+rVV10 with spin–orbit coupling": -5.48}, "static_screening_length_in_r²SCAN+rVV10_Å": 49.5, "carriers_trapped_by_the_perfect_sheet": {"about": "In the same cells and methods, the sheet with no defect was searched for a pair of holes or of electrons that traps itself, from joined atoms and broken bonds, and in HSE06 for a single carrier, from a few distortions. A positive depth means that they are lower trapped than in the band, and a negative one that the state is metastable. No barrier to trapping was calculated, and none of this was checked against a measurement.", "states": [{"carriers": "an electron", "structure_in_HSE06": "No bond is made or broken. The largest moment is 0.53 μB, on Mo.", "transition": "(0/-1)", "below_the_conduction_band_eV": {"HSE06": -0.29, "screened hybrid": -0.07}}]}, "formation_energy_eV_per_formula_unit": {"HSE06": -2.31, "r²SCAN+rVV10": -2.05, "rev-vdW-DF2": -1.85}}, "formation_energy_when_neutral_eV": {"caution": "Some of these results are doubtful; see the notes after them.", "from graphite, H₂ gas and solid Se (P3_121)": {"HSE06": 2.58, "r²SCAN+rVV10": 2.41, "rev-vdW-DF2": 2.27}, "on the two limits": "They are lower bounds, since a guest's own compounds with the host's elements may form first, which can raise them by several eV.", "Mo-rich, with C from graphite and H from H₂ gas": {"HSE06": 1.43, "r²SCAN+rVV10": 1.39, "rev-vdW-DF2": 1.35}, "Se-rich, with C from graphite and H from H₂ gas": {"HSE06": 2.58, "r²SCAN+rVV10": 2.41, "rev-vdW-DF2": 2.27}, "notes_on_the_results": {"caution": ["In r²SCAN+rVV10 and rev-vdW-DF2 a carrier spreads over the cell, unlike in HSE06."]}}, "charge_with_the_Fermi_level_at_mid_gap": {"HSE06": "-1", "screened hybrid": "-1", "r²SCAN+rVV10": "-1", "rev-vdW-DF2": "-1"}, "charges_stable_within_the_gap": {"HSE06": [0, -1], "screened hybrid": [0, -1]}, "charge_transition_levels": [{"transition": "(0/-1)", "caution": "Some of these results are doubtful; see the notes after them.", "from_the_vacuum_eV": {"HSE06": -5.24, "screened hybrid": -5.21, "r²SCAN+rVV10": -5.17, "rev-vdW-DF2": -5.14, "r²SCAN+rVV10 with spin–orbit coupling": -5.11}, "above_the_valence_band_eV": {"HSE06": 0.49, "screened hybrid": 0.77, "r²SCAN+rVV10": 0.41, "rev-vdW-DF2": 0.39, "r²SCAN+rVV10 with spin–orbit coupling": 0.37}, "below_the_conduction_band_eV": {"HSE06": 1.49, "screened hybrid": 1.66, "r²SCAN+rVV10": 1.16, "rev-vdW-DF2": 1.1, "r²SCAN+rVV10 with spin–orbit coupling": 1.09}, "notes_on_the_results": {"caution": ["In r²SCAN+rVV10, rev-vdW-DF2 and r²SCAN+rVV10 with spin–orbit coupling a carrier spreads over the cell, unlike in HSE06."]}}], "agreement_of_the_methods": "HSE06, r²SCAN+rVV10 and rev-vdW-DF2 agree on the sign of the formation energy from the elements, and span 0.31 eV, or 12% of the largest. HSE06, screened hybrid, r²SCAN+rVV10 and rev-vdW-DF2 agree on its charge at mid-gap. From the vacuum, the 4 functionals' (0/-1) levels span 0.10 eV, or 5% of HSE06's gap.", "states": [{"charge": 0, "method": "HSE06", "net_spin_μB": 1, "structure": "One C lies 0.61 Å inwards from a site of Se, with 1 H at 1.09 Å and 3 Mo at 2.09, 2.11 and 2.14 Å. One H lies 0.48 Å outwards from a site of Se, with 1 C at 1.09 Å.", "largest_moments_μB": ["Mo 0.19", "Mo 0.15", "Mo 0.11", "Mo 0.08"], "Bader_charges_e": ["C -0.90", "H +0.04"], "one_electron_levels_in_the_gap_eV": {"HSE06": ["0.34: down, empty, 70% on Mo, 25% on Se"], "r²SCAN+rVV10 with spin–orbit coupling": []}, "nearest_atoms": ["C 0.00 0.00 0.97", "H 0.00 0.00 2.05", "Mo 1.57 0.86 -0.12", "Mo -1.60 0.85 -0.12", "Mo -0.02 -1.84 -0.13", "Se -0.01 -0.02 -1.87", "Se -1.61 2.73 1.57", "Se 1.58 -2.78 1.57", "Se 1.60 2.74 1.58", "Se -1.60 -2.79 1.58", "Se 3.20 -0.02 1.59", "Se -3.21 -0.02 1.59"]}, {"charge": -1, "method": "HSE06", "net_spin_μB": 0, "structure": "One C lies 0.61 Å inwards from a site of Se, with 1 H at 1.09 Å and 3 Mo at 2.11 Å. One H lies 0.48 Å outwards from a site of Se, with 1 C at 1.09 Å.", "Bader_charges_e": ["C -0.90", "H +0.03"], "one_electron_levels_in_the_gap_eV": {"HSE06": [], "r²SCAN+rVV10 with spin–orbit coupling": []}, "charge_correction_eV": 0.72, "nearest_atoms": ["C 0.00 0.00 0.96", "H 0.00 0.00 2.05", "Mo 0.00 -1.81 -0.13", "Mo 1.57 0.90 -0.13", "Mo -1.56 0.90 -0.13", "Se 0.00 0.00 -1.88", "Se 1.60 2.76 1.58", "Se -1.59 -2.76 1.58", "Se -1.59 2.76 1.58", "Se 1.59 -2.76 1.58", "Se 3.19 0.00 1.58", "Se -3.18 0.00 1.58"]}], "lowest_neutral_shapes_of_the_search": [{"method": "r²SCAN+rVV10, roughly, in the small cell", "above_the_lowest_eV": 0.0, "net_spin_μB": 1, "structure": "One C lies 0.60 Å inwards from a site of Se, with 1 H at 1.09 Å and 3 Mo at 2.11, 2.13 and 2.15 Å. One H lies 0.49 Å outwards from a site of Se, with 1 C at 1.09 Å."}, {"method": "r²SCAN+rVV10, roughly, in the small cell", "above_the_lowest_eV": 1.48, "net_spin_μB": 1, "structure": "One C lies 0.75 Å inwards and 0.05 Å sideways from a site of Se, with 3 Mo at 2.02 and 2.04 (×2) Å. One H lies 0.11 Å from the sheet's middle plane, in a hollow, with 3 Mo at 1.88 Å."}, {"method": "r²SCAN+rVV10, roughly, in the small cell", "above_the_lowest_eV": 2.18, "net_spin_μB": 1, "structure": "One C lies 0.75 Å inwards from a site of Se, with 3 Mo at 2.01 (×2) and 2.04 Å. One H lies 1.35 Å beyond the sheet's outer plane of atoms, in line with a site of Se along the normal, with 1 Se at 1.48 Å."}], "run_times": ["r²SCAN+rVV10 single point in our DFT code (48 atoms): 16 s on 4 vCPUs (AMD EPYC).", "r²SCAN+rVV10 rough relaxations of the search, up to eight in turn, in our DFT code, 17 runs (49 atoms): 61 to 3,519 s each on 4 vCPUs (AMD EPYC, Intel Xeon).", "relaxations with a learned potential, and not DFT (49 atoms): 10 s on one shared H100.", "relaxations with the learned potential PET-MAD, and not DFT (49 atoms): 63 s on 16 vCPUs (Intel Xeon).", "r²SCAN+rVV10 single point in our DFT code, 4 runs (108 to 109 atoms): 47 to 149 s each on 16 vCPUs (AMD EPYC).", "r²SCAN+rVV10 relaxation in our DFT code, 7 runs (109 atoms): 100 to 819 s each on 16 vCPUs (AMD EPYC, Intel Xeon).", "HSE06 single point in our DFT code (108 atoms): 20 s on one H200.", "HSE06 relaxation in our DFT code, 2 runs (109 atoms): 355 to 1,205 s each on 16 vCPUs (AMD EPYC).", "HSE06 relaxation in our DFT code (109 atoms): 18 s on one H100.", "HSE06 search for a lower electronic state in our DFT code, 2 runs (109 atoms): 71 to 81 s each on one H200.", "r²SCAN+rVV10 search for a lower electronic state in our DFT code, 2 runs (109 atoms): 679 to 809 s each on 16 vCPUs (AMD EPYC).", "screened hybrid single point in our DFT code (108 atoms): 43 s on one H200.", "screened hybrid single point with a search for a lower electronic state in our DFT code, 2 runs (109 atoms): 56 to 170 s each on one H200.", "rev-vdW-DF2 single point in our DFT code (108 atoms): 37 s on 16 vCPUs (AMD EPYC).", "rev-vdW-DF2 relaxation with a search for a lower electronic state in our DFT code, 2 runs (109 atoms): 119 to 352 s each on 16 vCPUs (AMD EPYC).", "r²SCAN+rVV10 spin–orbit single point in our DFT code (108 atoms): 20 s on one H200.", "r²SCAN+rVV10 spin–orbit single point with a search for a lower electronic state in our DFT code, 2 runs (109 atoms): 27 to 55 s each on one H200."]}